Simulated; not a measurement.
{"formula": "K3HgZn2F9", "space_group": "P-3m1", "property": "band gap", "method": {"name": "HSE06, without phonons or spin–orbit coupling, but for the values that name the coupling", "program": "dft"}, "notes": ["HSE06's band edges were sought on its k-mesh, at points where the ground state's bands lie at or near their edges, and where its own levels pointed to a narrower gap. So a place that symmetry doesn't fix is usually taken from those bands, and is only rough.", "The change that spin–orbit coupling makes to the gap is from HSE06 made self-consistent with it.", "Coordinates of k are in the reciprocal axes of the conventional cell."], "structure": {"cell": {"a": 5.889, "c": 7.385}, "sites": [["K", "1a", 0, 0, 0], ["K", "2d", "1/3", "2/3", 0.321], ["Hg", "1b", 0, 0, 0.5], ["Zn", "2d", "1/3", "2/3", 0.8486], ["F", "3e", 0.5, 0, 0], ["F", "6i", 0.1749, 0.8251, 0.6886]], "relaxed_in": "r²SCAN", "starting_structure": "a calculated one from the Alexandria database"}, "values": {"band_gap_eV": 4.23, "gap_type": "indirect", "valence_top_at": "A", "conduction_bottom_at": "Γ", "least_direct_gap_eV": 4.59, "least_direct_gap_at": "near k = (0.06, 0, 0.16)", "band_gap_with_spin_orbit_eV": 4.16, "least_direct_gap_with_spin_orbit_eV": 4.52}, "ground_state": {"method": "r²SCAN", "program": "dft", "energy_above_hull_meV_per_atom": 21, "band_gap_eV": 2.71, "band_gap_with_spin_orbit_eV": 2.66, "magnetic_order": "none"}, "notes_on_the_results": {"on_the_method": {"known_error": "In our tests on ten ionic halides to which it gave 4 to 6 eV, HSE06 was 1.1 to 2.6 eV narrower than the measured band gap."}}, "run_times": {"this_property": ["HSE06 single point with band energies, 2 runs (15 atoms): 8 s (18 k-points, bands at 1 k-point) and 27 s (48 k-points, bands at 3 k-points) on 16 vCPUs (Intel Xeon).", "HSE06+SOC single point with band energies (15 atoms, 18 k-points, bands at 1 k-point): 1.7 min on 16 vCPUs (Intel Xeon).", "Together these used 36 vCPU-minutes."]}}